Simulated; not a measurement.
{"formula": "La3Au3In8", "space_group": "C2/m", "property": "plasma frequency and Fermi velocity", "method": {"name": "r²SCAN", "program": "The DFT code and BoltzTraP2 26.3.1", "known_error": "In our tests on 28 metals, its plasma frequencies missed the measured ones by 13% in the median and were mostly too high, most of all in the magnets Fe and FeSn, at 1.7 and 2.6 times the measured."}, "notes": ["BoltzTraP2 interpolated the bands from 3711 irreducible k-points. The sums over the Fermi surface are at 300 K, without spin–orbit coupling. The plasma frequency is Drude's, unscreened. All electrons are taken to have one mean free path λ, which isn't calculated. Correlations that make electrons heavier are left out."], "structure": {"cell": {"a": 17.296, "b": 4.775, "c": 10.512, "beta": 126.36}, "sites": [["La", "2a", 0, 0, 0], ["La", "4i", 0.2996, 0, 0.3128], ["Au", "2c", 0, 0, 0.5], ["Au", "4i", 0.348, 0, 0.7053], ["In", "4i", 0.1446, 0, 0.859], ["In", "4i", 0.1485, 0, 0.4285], ["In", "4i", 0.3455, 0, 0.962], ["In", "4i", 0.4979, 0, 0.3155]], "relaxed_in": "r²SCAN", "starting_structure": "a calculated one from the Alexandria database"}, "values": {"plasma_frequency_eV": 2.92, "rms_fermi_velocity_1e5_m_per_s": 4.53, "resistivity_times_mean_free_path_1e-16_ohm_m2": 28.2, "lowest_plasma_frequency_eV": 2.23, "highest_plasma_frequency_eV": 3.23, "resistivity_times_mean_free_path_along_best_axis_1e-16_ohm_m2": 22.7, "resistivity_times_mean_free_path_along_worst_axis_1e-16_ohm_m2": 45.8}, "ground_state": {"method": "r²SCAN", "program": "dft", "energy_above_hull_meV_per_atom": 46, "magnetic_order": "none"}, "notes_on_the_results": {"notes": ["The plasma frequency is 3.23 eV along b, 3.18 along c and 2.23 normal to the bc plane, with a root mean square of 2.92. On their own k-mesh, these sums have 0.40 states per eV and atom at the Fermi level.", "The resistivity times λ is 22.7 × 10⁻¹⁶ Ω m² along b, 24.7 at 2° from c and 45.8 at 2° from the normal to the bc plane, with a harmonic mean of 28.2."]}, "run_times": {"this_property": ["r²SCAN single point with band energies, 11 runs (14 atoms, 135 k-points): from 13 s (bands at 69 k-points) to 87 s (bands at 1,256 k-points) on 16 vCPUs (AMD EPYC), summing to 8.6 min.", "BoltzTraP2, band interpolation and Boltzmann transport, 4 runs (14 atoms): from 2 s (6 bands, 69 irreducible k-points) to 7 s (7 bands, 1,256 irreducible k-points) on 4 vCPUs (Intel Xeon), summing to 15 s.", "BoltzTraP2, band interpolation and Boltzmann transport (14 atoms, 7 bands, 3,711 irreducible k-points): 34 s on 32 vCPUs (AMD EPYC).", "Together these used 2.6 vCPU-hours."]}}